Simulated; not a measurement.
{"formula": "BaBeTh2N4", "space_group": "Cmcm", "property": "refractive index and optical absorption", "method": {"name": "r²SCAN with spin–orbit coupling, by independent particles, with the shift that would give HSE06's gap without the coupling, and without excitons, local fields or phonons", "program": "dft", "known_error": "In our tests it missed 15 measured gaps of compounds of Tl, Pb or Bi by 0.4 eV on average, mostly too low, and eight refractive indices were 4% too high."}, "notes": ["Each transition is smeared by 0.1 eV, which limits how well an onset is placed.", "The onsets share the error of HSE06's gap. In our tests on 150 semiconductors to which it gave 1 to 4 eV, HSE06 missed the measured gap by 0.3 eV on average, and was up to about 1 eV too narrow in ionic ones.", "The remaining notes are on the crystal's structure and ground state.", "The gap in r²SCAN is typically 20 to 30% too narrow, by our tests.", "With spin–orbit coupling a gap in r²SCAN is usually too narrow, so it needn't be nearer the real one than the gap without."], "caution": "Some of these results are doubtful; see the notes after them.", "structure": {"cell": {"a": 3.704, "b": 12.376, "c": 11.62}, "sites": [["Ba", "4c", 0, 0.0937, 0.25], ["Be", "4c", 0, 0.8072, 0.25], ["Th", "8f", 0, 0.3671, 0.0579], ["N", "4a", 0, 0, 0], ["N", "4c", 0, 0.4112, 0.25], ["N", "8f", 0, 0.2505, 0.6199]], "relaxed_in": "r²SCAN", "starting_structure": "a calculated one from the Alexandria database"}, "values": {"refractive_index_at_long_wavelengths": 2.53, "electronic_permittivity": 6.4, "refractive_index_at_589_nm": 2.72, "refractive_index_at_589_nm_by_polarisation": {"along a": 2.8, "along b": 2.71, "along c": 2.65}, "birefringence_at_long_wavelengths": 0.065, "birefringence_at_589_nm": 0.15, "abbe_number": null, "onset_of_direct_absorption_at_1_per_μm_eV": 2.36, "onset_above_band_gap_eV": 0.84, "onset_of_direct_absorption_at_10_per_μm_eV": 3.37, "direct_absorption_at_589_nm_per_μm": 0.21, "efficiency_of_an_ideal_solar_cell_0.5_μm_thick_by_direct_absorption_percent": 10.3}, "ground_state": {"method": "r²SCAN", "program": "dft", "energy_above_hull_meV_per_atom": 7, "magnetic_order": "none"}, "notes_on_the_results": {"notes": ["Every transition is moved up by 0.66 eV, which without the coupling would make the least direct gap 2.22 eV, as in HSE06. The coupling narrows r²SCAN's least direct gap by 0.24 eV, to 1.32 eV, which the shift makes 1.98 eV. It narrows r²SCAN's band gap by 0.29 eV, and the same change turns the 1.81 eV in HSE06 into 1.52 eV.", "Direct absorption that is under 1 per μm, but can still matter in a thick piece, begins at the least direct gap of 1.98 eV. The absorption at 589 nm is rough: near that height above the edge, a sum on this k-mesh without the coupling can give over three times the converged absorption. The absorption that is given below without the coupling is the converged one.", "Some polarisation reaches 1 per μm at 2.26 eV, and at 2.54 eV all of them do, a spread of 0.28 eV. By axis, it is first reached at 2.26 eV along a, 2.38 eV along b and 2.54 eV along c.", "Up to 9 eV, the mean ε₂, smoothed by 0.1 eV, has peaks of 6.9 at 4.9 eV and 7.8 at 6.3 eV.", "Light of 589 nm lies above the direct gap, so the index there is the real part of a complex one, which we haven't tested and which can change fast with the wavelength. The mean index rises by 0.1929 from 656 to 486 nm, for an Abbe number of 8.9, which doesn't count, since the crystal absorbs at or near those wavelengths.", "Sunlight (AM1.5G) offers 28.3 mA/cm² above the band gap of 1.52 eV, of which a film 500 nm thick on a mirror, with no reflection at its front, absorbs 9.4 by direct transitions. With only the radiative loss of a perfect absorber with that gap, a film's efficiency would be 10.3%. With so indirect a gap a real film also absorbs with a phonon's help, as silicon does, and could be far more efficient.", "Without the coupling, by the same functional and shift, absorption would reach 1 per μm at 2.50 eV, which is 0.69 eV above its band gap of 1.81 eV; the spread between polarisations would be 0.25 eV; the index at 589 nm would be 2.70; a film's efficiency would be 8.8%."]}, "run_times": {"this_property": ["r²SCAN single point (16 atoms, 48 k-points): 20 s on 4 vCPUs (Intel Xeon).", "HSE06 single point (16 atoms, 96 k-points): 30 s on 16 vCPUs (Intel Xeon).", "r²SCAN+SOC single point with band energies (16 atoms, 48 k-points, with a search for the band edges over many further k-points): 19 s on 16 vCPUs (AMD EPYC).", "r²SCAN+SOC single point with independent-particle optics (16 atoms, 96 k-points, 2,592-point k-mesh for the optics, 338 bands): 31 min on 16 vCPUs (Intel Xeon).", "r²SCAN single point with independent-particle optics (16 atoms, 96 k-points, 2,592-point k-mesh for the optics, 169 bands): 2.0 min on 16 vCPUs (Intel Xeon).", "r²SCAN single point with independent-particle optics (16 atoms, 80 k-points, 40-point k-mesh for the optics, 169 bands, k·p interpolation between the k-points): 3.5 min on 4 vCPUs (Intel Xeon).", "Together these used 9.2 vCPU-hours."]}}